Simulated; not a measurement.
{"step": "Ir(hfac)(CO)2* → Ir(CO)2* + hfac*", "abbreviations": {"hfac": "hexafluoroacetylacetonate, C5HO2F6"}, "face": "Ir(111)", "about": "Part of a network of reactions for the thermal atomic layer deposition of Ir on itself. The slab was cut from the crystal at rev-vdW-DF2's lattice (a = 3.859 Å), and is 11.1 Å thick, with its lowest 67% of atoms held. In rev-vdW-DF2's tests of this slab with Cl, CO and an adatom, a finer k-mesh than the energies' moved an energy of adsorption by up to 0.02 eV (1.0%), a wider cell (where the site was the same) by 0.05 eV (2.3%), and more held layers by 0.06 eV (2.9%), where the percentages are of those energies' mean size.", "method": "Plane-wave PAW DFT in our DFT code. rev-vdW-DF2 made the structures and vibrations, from starts that learned potentials proposed, and r²SCAN+rVV10, optB88-vdW and RPBE are single points on those structures. optB88-vdW is close kin to rev-vdW-DF2, so their agreement shows little, and RPBE has no dispersion, so it binds large fragments too weakly. A star marks what is adsorbed. Each fragment is alone in its cell on a clean face, where a film that grows is crowded and rough. Energies are electronic, with no zero-point energy unless they say so. The slab is Ir150, with its lowest 100 atoms held, in a cell of 1.61 nm² by 30 Å, with a dipole correction. Its k-mesh is 2×2 shifted for structures and 3×3 shifted for energies, which are extrapolated from a Gaussian smearing of 0.2 eV. Each energy had a search for lower electronic states. rev-vdW-DF2's also tested for a magnet, and the other methods have spin only where it found one. Wavenumbers are with the slab held still, so by the reduced mass the stretch of a bond to one of its atoms is too low, by up to about half where that atom is much the lighter. Reactants and products are each at their lowest found, and apart, from runs that aren't among those timed here. For a metal complex that any cycle doses, a whole silane, H2, O2, O3 and N2O, that is only among the forms in which it lands from the gas. Free molecules and solids were relaxed in rev-vdW-DF2 too, in cells and meshes of their own, and each method has one cutoff for them and the slab. Atoms count as bonded within 1.22 times the sum of their covalent radii plus 0.1 Å, and hollows of different stacking aren't told apart.", "search": "The learned potential PET-MAD began 32 scans, and refined the lowest, which it also tried at 24 other places. Another learned potential climbed from 32 copies of the lowest tops. DFT tried 4 of the lowest paths, and a lower one may exist. Moves between sites and conformers are taken to be faster than the step. One calculator jumped between all these structures, which is the likely cause of any warning on its trajectory's energy.", "known_errors": ["Against 15 barriers of small molecules on Ru, Rh, Ir and NiAl, derived from measurements (three are those of functionals that match molecular beams, one of them RPBE), the mean absolute error was 0.41 eV (46% of the mean size) in rev-vdW-DF2, 0.50 (55%) in r²SCAN+rVV10, 0.35 (39%) in optB88-vdW and 0.16 (18%) in RPBE. On average rev-vdW-DF2 put the 7 from the gas 0.56 eV (77%) too low, the 5 splittings on the surface 0.29 eV (31%) too low and the 3 recombinations 0.28 eV (22%) too high. In rev-vdW-DF2, 29 differences between them of over 0.2 eV (0.87 on average) were 58% off, and 86% had the right sign. So rev-vdW-DF2 missed our pass mark (0.2 eV and 25%, with differences under 50% off and 85% right in sign). RPBE met it. Trends between faces are barely tested. No measured case had a halogen, a precursor or a large ligand, or was on Mo or a silicide.", "In all 26 whole reactions that were checked against tabulated enthalpies (of metal halides, carbonyls and RuO₄), all four methods put the way from the gaseous precursor to the film too far uphill, by a mean 1.6 to 1.9 eV a molecule (47% to 57% of the mean size). Their spread doesn't show this error, and how it's shared among the steps is unknown.", "A random 162 steps were searched again on PET-MAD alone, about three times as hard and from another seed. In rev-vdW-DF2 its top was over 0.1 eV lower (about 14% of a typical barrier) in 24, and that much higher in 11. Only 10 of the lower ones were converged saddles that lead to the products, and those were at most 0.5 eV lower.", "As a test of the program alone, VASP made r²SCAN+rVV10 single points on the same structures for 1099 steps of smaller fragments without spin. Its barriers differed from our DFT code's by a mean 0.004 eV (0.6% of their mean size), and by at most 0.03."], "outcome": "The top is a saddle that was converged on DFT's forces, with a negative curvature along its mode. DFT relaxations from its two sides gave the structures before and after it. Those could stop at 0.05 eV/Å, so either may be a shelf and no true minimum. It's the highest point of a path of several stages, not all of which DFT followed. The reactants are still whole on both sides of this saddle, so it only changes how they're bound. A further search went on from there towards the products, and its top lies 0.09 eV lower in rev-vdW-DF2.", "top_above_the_reactants_eV": {"rev-vdW-DF2": 0.85, "r²SCAN+rVV10": 0.81, "optB88-vdW": 0.87, "RPBE": 0.88, "range": "0.07 eV, 8% of their mean size (0.06 eV without RPBE)"}, "top_above_the_free_molecule_eV": {"rev-vdW-DF2": -2.0, "r²SCAN+rVV10": -2.8, "optB88-vdW": -1.97, "RPBE": 0.81, "range": "3.61 eV, 191% of their mean size (0.83 eV without RPBE)", "signs": "differ, but only by RPBE's"}, "reaction_energy_eV": {"rev-vdW-DF2": 0.14, "r²SCAN+rVV10": 0.12, "optB88-vdW": 0.18, "RPBE": -0.08, "range": "0.26 eV, 200% of their mean size (0.06 eV without RPBE)", "signs": "differ, but only by RPBE's"}, "rates": {"about": "By transition-state theory, at kT/h over the highest in free energy of the top and the two sides, with no tunnelling, diffusion or count of equivalent paths. Where two fragments meet, a constant is per site, and is to be multiplied by both coverages. The adsorbate's atoms vibrate harmonically on a rigid slab, with imaginary modes and those under 50 cm⁻¹ raised to that, which understates the entropy of what is loosely bound.", "°C": [200, 300, 400], "forward": {"rev-vdW-DF2_zero_point_change_to_the_top_eV": -0.02, "rev-vdW-DF2_prefactor_over_the_top_at_300_°C_per_s": "1.3e+13", "log10_rate_constant_per_s": {"rev-vdW-DF2": [4.2, 5.8, 6.9], "r²SCAN+rVV10": [4.6, 6.1, 7.2], "optB88-vdW": [3.9, 5.6, 6.7], "RPBE": [3.9, 5.5, 6.7], "range": [0.7, 0.6, 0.5], "range_without_RPBE": [0.7, 0.5, 0.5]}}, "backward": {"rev-vdW-DF2_zero_point_change_to_the_top_eV": -0.01, "rev-vdW-DF2_prefactor_over_the_top_at_300_°C_per_s": "1.3e+12", "log10_rate_constant_per_s": {"rev-vdW-DF2": [4.7, 6.0, 6.9], "r²SCAN+rVV10": [4.8, 6.1, 7.0], "optB88-vdW": [4.7, 6.0, 6.9], "RPBE": [1.9, 3.7, 5.0], "range": [2.9, 2.4, 2.0], "range_without_RPBE": [0.1, 0.1, 0.1]}}, "from_the_gas": {"about": "Of an ideal gas that is trapped at every collision, and then either leaves or takes this step, on 15 sites a nm².", "collisions_per_site_and_s_at_10_Pa": [3800.0, 3400.0, 3200.0], "log10_chance_per_collision": {"rev-vdW-DF2": [0.0, 0.0, 0.0], "r²SCAN+rVV10": [0.0, 0.0, 0.0], "optB88-vdW": [0.0, 0.0, 0.0], "RPBE": [-15.0, -13.5, -12.4], "range": [15.0, 13.5, 12.4], "range_without_RPBE": [0.0, 0.0, 0.0]}}}, "in_rev-vdW-DF2": {"apart": {"Ir(hfac)(CO)2*": "Ir to 3 Ir; C to 1 Ir (×4)", "Ir(CO)2*": "Ir to 3 Ir", "hfac*": "O to 1 Ir; C to 1 Ir (×3); O to 2 Ir"}, "along_the_path": {"before": {"eV_against_the_top_on_the_structures_mesh": -0.49, "parting_Ir1–O6_Å": 2.11, "bonded": "Ir to 2 Ir; O to 1 Ir (×2); C to 1 Ir (×3)"}, "top": {"eV_against_the_top_on_the_structures_mesh": 0.0, "parting_Ir1–O6_Å": 2.31, "bonded": "Ir to 3 Ir; O to 1 Ir (×2); C to 1 Ir (×3)"}, "after": {"eV_against_the_top_on_the_structures_mesh": -0.22, "parting_Ir1–O6_Å": 2.16, "bonded": "Ir to 3 Ir; O to 1 Ir (×2); C to 1 Ir (×3)"}}, "at_the_top": {"bonds_to_the_slab_Å": {"Ir1–Ir(s)": [2.62, 2.78, 2.9], "O6–Ir(s)": [2.12], "C7–Ir(s)": [2.14], "C8–Ir(s)": [2.16], "C10–Ir(s)": [2.19], "O11–Ir(s)": [2.13]}, "own_bonds_Å": {"Ir1–C2": 1.87, "C2–O3": 1.15, "Ir1–C4": 1.82, "C4–O5": 1.16, "Ir1–O6": 2.31, "O6–C7": 1.4, "C7–C8": 1.49, "C8–C10": 1.45, "C10–O11": 1.36, "C10–C12": 1.54, "C12–F13": 1.35, "C12–F14": 1.35, "C12–F15": 1.35, "C7–C16": 1.54, "C16–F17": 1.36, "C16–F18": 1.35, "C16–F19": 1.35}, "bader_charge_e": -0.76, "bader_charges_e": {"Ir1": 0.6, "C2": 1.01, "O3": -1.07, "C4": 0.98, "O5": -1.08, "O6": -0.96, "C7": 0.45, "C8": -0.08, "C10": 0.54, "O11": -0.99, "C12": 1.75, "F13": -0.64, "F14": -0.61, "F15": -0.63, "C16": 1.75, "F17": -0.61, "F18": -0.64, "F19": -0.64}, "work_function_eV": {"clean": 5.75, "with_it": 5.79}, "d_band_centre_of_the_bonded_atoms_when_clean_eV": -2.13, "largest_move_of_a_slab_atom_Å": 0.2, "wavenumbers_cm-1": "73i 34 41 55 61 62 64 65 71 84 89 102 113 121 178 197 215 236 247 302 309 353 378 389 392 433 453 463 472 488 494 505 514 547 562 567 613 655 688 738 774 786 915 951 979 1060 1072 1092 1107 1141 1176 1202 1236 1380 1981 2035 3054", "structure_Å": "Ir1 0.00 0.00 2.27; C2 -1.19 0.10 3.71; O3 -1.95 0.25 4.57; C4 0.87 1.50 2.83; O5 1.38 2.43 3.30; O6 1.16 -1.96 1.94; C7 1.12 -3.36 2.05; C8 -0.25 -3.94 2.17; H9 -0.25 -4.93 2.65; C10 -1.53 -3.28 2.19; O11 -1.79 -1.94 2.07; C12 -2.56 -3.93 3.13; F13 -2.47 -5.27 3.18; F14 -2.34 -3.46 4.38; F15 -3.84 -3.61 2.82; C16 2.04 -3.78 3.21; F17 1.54 -3.31 4.39; F18 3.29 -3.30 3.08; F19 2.11 -5.13 3.32; Ir(s) 0.38 -1.57 0.01; Ir(s) -1.09 0.83 0.03; Ir(s) 1.68 0.79 0.05; Ir(s) 1.68 -3.99 0.09; Ir(s) -1.11 -4.04 0.18; Ir(s) -2.42 -1.61 0.06"}}, "notes": ["Whatever has over nine atoms other than H is in a wider cell than the rest. Each energy is taken against its own cell's clean slab."], "run_times": ["a search for a fragment's poses with the learned potential PET-MAD (169 atoms): 2,943 s on 16 vCPUs (AMD EPYC).", "a search for a step's saddles with the learned potential PET-MAD, 2 runs (169 atoms): 3,410 to 3,702 s each on 16 vCPUs (AMD EPYC).", "rev-vdW-DF2 search for a saddle and its ends in our DFT code, with the learned potential PET-MAD choosing the steps, 3 runs (169 atoms): 2,825 to 6,202 s each on 16 vCPUs (AMD EPYC, Intel Xeon).", "rev-vdW-DF2 relaxation of a slab in our DFT code (150 atoms): 177 s on 16 vCPUs (AMD EPYC).", "a run of our DFT code that needed more memory, 2 runs (150 to 169 atoms): 260 to 751 s each on 16 vCPUs (AMD EPYC, Intel Xeon).", "rev-vdW-DF2 single point on a slab in our DFT code, with a search for lower electronic states, 2 runs (150 to 169 atoms): 962 to 1,705 s each on 32 vCPUs (AMD EPYC, Intel Xeon).", "r²SCAN+rVV10 single point on a slab in our DFT code, with a search for lower electronic states, 2 runs (150 to 169 atoms): 475 to 922 s each on 16 vCPUs (AMD EPYC).", "optB88-vdW single point on a slab in our DFT code, with a search for lower electronic states, 2 runs (150 to 169 atoms): 189 to 349 s each on 16 vCPUs (AMD EPYC, Intel Xeon).", "RPBE single point on a slab in our DFT code, with a search for lower electronic states, 2 runs (150 to 169 atoms): 123 to 358 s each on 16 vCPUs (AMD EPYC, Intel Xeon).", "rev-vdW-DF2 single point on a slab in our DFT code, with a search for lower electronic states (150 atoms): 111 s on 16 vCPUs (AMD EPYC).", "searches for saddles and their ends with a learned potential, and not DFT (169 atoms): 28 s on one shared H100.", "rev-vdW-DF2 force constants of an adsorbate by finite differences in our DFT code, 4 runs (169 atoms): 1,620 to 5,970 s each on 16 vCPUs (AMD EPYC, Intel Xeon)."]}